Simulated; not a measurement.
{"material": "amorphous Si₂₉Ge₂₁Se₃₉Te₁₁", "family": "infrared chalcogenide glasses", "design": {"base": "Se", "second": "Ge", "second_percent": 21, "third": "Te", "third_percent": 11, "fourth": "Si", "fourth_percent": 29}, "nominal_atomic_percent": {"Ge": 21.0, "Se": 39.0, "Si": 29.0, "Te": 11.0}, "method": "One cell of this glass, which learned potentials quenched from the melt and DFT then relaxed. One cell's values scatter about the glass's. The melts were cooled under a load, which was chosen to bring six trial glasses near their measured densities. So fast a quench leaves more disorder than a real glass has, and the composition may really crystallise or unmix. VASP then calculated the cells in r²SCAN+rVV10 at one k-point, without spin. A cell counts as relaxed if no force is over 0.15 eV/Å. A learned potential proposes how the ions follow a strain or a field, and directions in which it slides are pinned. That can leave one cell's modulus a fifth too high. The moduli are Voigt's averages, an upper bound. Neighbours are counted within 0.4 Å of the sum of their covalent radii but not across four-membered rings, and their means are over the atoms. The mean bond length averages each kind of bond's median. The formation energy is from the elements' crystals and molecules, whose runs had their own cutoff and k-meshes, with no correction. The electrons' responses are plain r²SCAN's. The spectrum is of independent electrons on a finer mesh, with the empty bands raised by HSE06's shift. Tauc's line is fitted where α is 100,000 to 400,000 per cm. The index is at 1550 nm, from that spectrum alone. The index leaves out the defects' absorption, below the Tauc gap or under 0.25 eV in r²SCAN. A nearly gapless cell's index can be a fifth from the others'.", "check_against_measurements": {"summary": "Against measurements on chalcogenide films and glasses, this method's mean error, and its root-mean-square error in a change, were: density 3% low and 4% (32 cases, and 1 with no value); Young's modulus 14% low and 20% (32 cases); index 7% high and 11% (18 cases); dielectric constant κ 4% high and 24% (8 cases, and 2 with no value); Tauc gap 22% low and 29% (27 cases). Over amorphous materials of all sorts, they were 1% high and 2% for 50 bond lengths, and 1% high and 13% for 53 coordination numbers. Between like materials the Tauc gap did no better than predicting no change. There were too few cases to judge dielectric constant κ. No formation energy or thermal conductivity was compared.", "properties": {"density": {"bar": "met", "least_change_taken_as_resolved": "10%"}, "Young's modulus": {"bar": "missed, with an error in a change of 20%, against a bar of 13% and 44% for predicting no change", "least_change_taken_as_resolved": "22%"}, "refractive index": {"bar": "missed, with an error in a change of 11%, against a bar of 3.5% and 22% for predicting no change", "least_change_taken_as_resolved": "13%"}, "mean bond length": {"bar": "missed, with an error in a change of 2.7% among films, against a bar of 2% and 22% for predicting no change", "least_change_taken_as_resolved": "4%"}, "mean coordination number": {"bar": "missed, with an error in a change of 13% (15% among films), against a bar of 10% and 69% for predicting no change", "least_change_taken_as_resolved": "17%"}}, "failed": {"Tauc gap, between like materials": "an error in a change of 29%, against a bar of 9% and 24% for predicting no change"}}, "atoms_in_the_cell": {"Ge": 21, "Se": 39, "Si": 29, "Te": 11}, "density_g_per_cm3": 3.869, "youngs_modulus_gpa": 23.481, "mean_coordination": 2.98, "mean_bond_length_angstrom": 2.417, "formation_energy_ev_per_atom": -0.153, "bulk_modulus_gpa": 18.035, "shear_modulus_gpa": 9.151, "failures": [], "structure_from_the_learned_potential": {"cubic_cell_side_angstrom": 14.277, "positions_angstrom": {"Ge": [[8.317, 1.28, 5.819], [8.402, 12.491, 2.903], [3.706, 3.817, 11.325], [6.61, 2.98, 6.384], [10.434, 6.51, 2.918], [13.718, 5.939, 8.099], [13.208, 3.709, 6.9], [11.12, 11.032, 3.998], [9.359, 2.818, 12.027], [10.977, 7.688, 13.232], [9.103, 4.492, 2.258], [10.762, 6.942, 5.315], [10.867, 11.823, 8.053], [10.674, 9.358, 5.789], [2.946, 7.739, 10.756], [8.025, 13.519, 0.502], [12.083, 5.644, 14.21], [11.76, 8.857, 11.261], [7.736, 7.585, 0.438], [12.194, 13.928, 9.135], [6.89, 5.489, 1.423]], "Se": [[3.986, 13.518, 9.975], [11.577, 3.02, 10.897], [1.937, 4.636, 8.198], [3.975, 7.851, 8.44], [5.307, 2.131, 8.194], [9.848, 0.364, 12.417], [10.4, 12.736, 5.664], [7.292, 5.013, 9.536], [12.657, 6.14, 2.163], [1.161, 1.03, 11.303], [5.37, 14.063, 4.818], [5.968, 0.438, 12.912], [14.183, 5.019, 11.059], [3.212, 12.638, 13.555], [10.361, 3.91, 0.167], [7.509, 1.216, 1.984], [1.559, 10.435, 6.524], [6.304, 3.984, 13.945], [5.327, 11.06, 7.562], [2.462, 14.109, 6.56], [6.117, 11.14, 11.439], [7.714, 13.31, 8.835], [13.663, 13.318, 5.129], [2.3, 4.101, 1.765], [2.29, 11.782, 3.369], [1.852, 7.912, 3.717], [4.844, 9.424, 4.71], [11.145, 9.484, 0.551], [8.665, 8.786, 8.947], [6.106, 12.256, 1.761], [6.813, 6.754, 6.0], [11.017, 5.98, 8.893], [13.747, 1.478, 8.178], [3.727, 0.959, 1.868], [5.159, 7.052, 11.797], [12.3, 9.568, 7.756], [14.078, 9.373, 11.331], [14.2, 12.562, 9.587], [13.768, 12.492, 13.4]], "Si": [[13.733, 0.408, 12.718], [7.616, 13.326, 5.101], [0.07, 5.236, 13.325], [2.096, 5.357, 10.43], [4.856, 6.766, 1.954], [4.733, 5.776, 5.675], [2.62, 9.88, 4.582], [10.893, 8.289, 9.11], [9.91, 5.384, 6.912], [4.617, 5.219, 12.983], [1.454, 12.417, 5.401], [3.868, 0.546, 13.908], [7.624, 5.03, 7.269], [4.049, 7.362, 4.08], [13.305, 11.53, 11.37], [5.662, 0.046, 2.61], [0.417, 0.78, 6.192], [2.59, 2.151, 12.678], [3.978, 5.687, 7.916], [5.782, 12.237, 9.432], [5.152, 4.131, 9.313], [7.396, 11.914, 6.996], [11.809, 0.818, 11.38], [4.823, 12.915, 12.002], [9.546, 8.445, 1.764], [9.09, 10.344, 7.311], [1.173, 3.327, 14.202], [10.897, 3.333, 6.449], [3.238, 5.81, 0.544]], "Te": [[0.413, 2.926, 4.915], [8.591, 7.34, 12.318], [9.738, 1.699, 8.002], [13.787, 1.589, 0.679], [8.534, 9.861, 3.612], [1.387, 7.306, 13.959], [13.312, 6.511, 5.477], [4.984, 3.602, 4.447], [10.086, 2.439, 4.182], [10.762, 11.276, 11.262], [5.555, 8.927, 0.855]]}}, "structure_relaxed_by_dft": {"cubic_cell_side_angstrom": 14.307, "positions_angstrom": {"Ge": [[8.434, 1.208, 5.909], [8.458, 12.549, 2.917], [3.739, 3.862, 11.319], [6.722, 2.96, 6.375], [10.346, 6.352, 2.854], [13.794, 5.989, 8.093], [13.206, 3.668, 7.12], [11.173, 10.972, 4.016], [9.419, 3.014, 12.098], [10.997, 7.698, 13.261], [9.063, 4.229, 2.222], [10.759, 6.852, 5.271], [10.903, 11.814, 8.043], [10.643, 9.29, 5.778], [2.948, 7.791, 10.73], [7.808, 13.575, 0.38], [12.151, 5.679, 14.174], [11.737, 8.873, 11.277], [7.68, 7.583, 0.445], [12.14, 13.881, 9.193], [6.92, 5.506, 1.507]], "Se": [[4.027, 13.548, 9.99], [11.631, 3.054, 10.8], [1.923, 4.626, 8.199], [3.843, 7.862, 8.367], [5.336, 2.146, 8.167], [9.874, 0.492, 12.494], [10.51, 12.724, 5.674], [7.271, 5.038, 9.543], [12.634, 6.145, 2.126], [1.219, 1.072, 11.265], [5.377, 14.072, 4.884], [5.937, 0.498, 12.961], [14.232, 5.125, 11.076], [3.181, 12.756, 13.615], [10.504, 3.897, 0.098], [7.532, 1.174, 2.018], [1.643, 10.52, 6.562], [6.351, 4.063, 13.945], [5.377, 11.022, 7.627], [2.443, 14.229, 6.502], [6.08, 11.17, 11.553], [7.768, 13.236, 8.921], [13.726, 13.318, 5.044], [2.321, 4.156, 1.719], [2.361, 11.785, 3.371], [1.869, 7.945, 3.768], [4.901, 9.412, 4.707], [11.1, 9.489, 0.555], [8.638, 8.866, 8.99], [6.096, 12.266, 1.824], [6.842, 6.751, 6.023], [11.032, 6.046, 8.928], [13.71, 1.353, 8.201], [3.743, 1.019, 1.934], [5.169, 7.123, 11.786], [12.31, 9.586, 7.773], [14.064, 9.397, 11.35], [14.192, 12.57, 9.58], [13.784, 12.556, 13.362]], "Si": [[13.791, 0.43, 12.626], [7.599, 13.345, 5.142], [0.119, 5.352, 13.326], [2.135, 5.43, 10.444], [4.898, 6.818, 1.922], [4.766, 5.766, 5.658], [2.679, 9.898, 4.618], [10.864, 8.337, 9.122], [9.943, 5.367, 6.964], [4.667, 5.267, 12.978], [1.504, 12.468, 5.378], [3.833, 0.64, 13.991], [7.663, 5.034, 7.292], [4.076, 7.358, 4.058], [13.299, 11.543, 11.369], [5.666, 0.037, 2.659], [0.349, 0.769, 6.162], [2.583, 2.231, 12.679], [3.956, 5.689, 7.881], [5.805, 12.212, 9.502], [5.149, 4.146, 9.279], [7.416, 11.935, 7.027], [11.79, 0.887, 11.386], [4.789, 12.97, 12.053], [9.526, 8.392, 1.769], [9.118, 10.364, 7.321], [1.185, 3.423, 14.175], [10.897, 3.26, 6.692], [3.299, 5.861, 0.503]], "Te": [[0.219, 2.961, 4.964], [8.601, 7.314, 12.369], [9.653, 1.665, 8.231], [13.831, 1.631, 0.546], [8.545, 9.859, 3.62], [1.458, 7.397, 13.993], [13.334, 6.448, 5.464], [5.113, 3.601, 4.424], [10.403, 2.215, 4.47], [10.747, 11.318, 11.247], [5.548, 9.022, 0.852]]}}, "run_times": ["melt and quench on a learned NEP in LAMMPS, and an anneal on PET-MAD-S 1.6, 6 runs (100 atoms): 1,300 to 1,355 s each on 4 vCPUs (AMD EPYC).", "r²SCAN+rVV10 relaxation in VASP, 6 runs (100 atoms): 334 to 1,159 s each on 16 vCPUs (AMD EPYC, Intel Xeon).", "r²SCAN response to a field in VASP, 3 runs (100 atoms): 1,399 to 3,438 s each on 16 vCPUs (AMD EPYC).", "r²SCAN+rVV10 force constants in VASP, 3 runs (100 atoms): 409 to 553 s each on 16 vCPUs (AMD EPYC, Intel Xeon).", "r²SCAN+rVV10 elastic constants in VASP, 6 runs (100 atoms): 565 to 1,793 s each on 16 vCPUs (AMD EPYC, Intel Xeon).", "HSE06 levels in VASP, 4 runs (100 atoms): 131 to 229 s each on 16 vCPUs (AMD EPYC, Intel Xeon).", "r²SCAN optical spectrum in VASP, 4 runs (100 atoms): 333 to 775 s each on 16 vCPUs (AMD EPYC, Intel Xeon).", "r²SCAN response to a field in VASP, with no result: 5,900 s on 16 vCPUs (AMD EPYC)."]}